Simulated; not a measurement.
{"formula": "Cs2LiCo(CN)6", "space_group": "Fm-3m", "property": "surface energy and band edges", "of": {"face": "(1 1 0)", "termination": "2 N, with 2 C at 0.82 Å beneath it as cut"}, "method": {"name": "r²SCAN on a slab, with HSE06 for the band edges that are marked so", "program": "dft", "known_error": "In our tests on ten faces, ionisation energies were on average 0.4 eV off in HSE06 and 0.8 in r²SCAN, and up to 1.1 and 1.7 too low (MgO), and seven faces' affinities 0.3 and 0.4 eV off on average, and up to 0.9 and 1.2; the surface energy is untested."}, "notes": ["The band edges are the crystal's own, and leave out the face's states in the gap.", "The cut isn't flat, but goes round some atoms.", "The cut breaks 15.5 Cs–C (3.77 Å), 15.5 Cs–N (3.72 Å) and 5.2 Li–N (2.20 Å) bonds per nm², for the two new faces together.", "The slab is bare and stoichiometric. A learned potential (PET-OMat) chose its cut and starting positions, from which r²SCAN relaxed it, with its middle held. A reconstruction may have been missed.", "The remaining notes are on the crystal's structure and ground state.", "The gap in r²SCAN is typically 20 to 30% too narrow, by our tests.", "r²SCAN puts the magnetic metals Cr, Fe and Co too low in energy beside many of their compounds, so this crystal's energy above the hull may be too high."], "caution": "Some of these results are doubtful; see the notes after them.", "structure": {"cell": {"a": 10.463}, "sites": [["Cs", "8c", 0.25, 0.25, 0.25], ["Li", "4a", 0, 0, 0], ["Co", "4b", 0.5, 0.5, 0.5], ["C", "24e", 0.3213, 0, 0], ["N", "24e", 0.2103, 0, 0]], "relaxed_in": "r²SCAN", "starting_structure": "a calculated one from the Materials Project", "slab": {"atoms": 80, "thickness_A": 18.5, "surface_cell": {"a": 7.4, "b": 10.46, "gamma": 90.0}}}, "values": {"surface_energy_J_per_m2": 0.24, "ionisation_energy_eV": 8.04, "electron_affinity_eV": 3.23, "ionisation_energy_hse06_eV": 9.18, "electron_affinity_hse06_eV": 2.41, "gap_at_face_eV": 4.33, "filled_surface_states_above_valence_top_eV": 0.47, "tensile_surface_stress_averaged_over_directions_N_per_m": 0.1, "outer_atoms_move_out_from_slab_middle_A": {"N": -0.07}}, "ground_state": {"method": "r²SCAN", "program": "dft", "energy_above_hull_meV_per_atom": 49, "magnetic_order": "none"}, "notes_on_the_results": {"notes": ["The band edges in HSE06 rest on its gap for the crystal, of 6.77 eV. If this gap lies between the filled and the empty d levels of Co, HSE06 may overstate it, since in pyrite it sets such levels over 1 eV farther apart than GW does (Zhang and Jiang, 2021, Front. Chem. 9, 747972)."]}, "run_times": {"this_property": ["The learned potential PET-OMat, first guess at the structure, which DFT may not use (16 atoms): 10 s on 4 vCPUs (AMD EPYC).", "The learned potential PET-OMat, screening and relaxations of candidate slabs, 5 runs: from 3.3 min to 15 min (both of those: at most 128 atoms, 1 face) on 16 vCPUs, summing to 41 min.", "r²SCAN relaxation in a fixed cell, 3 runs (6 k-points, cell with vacuum): from 21 s (48 atoms, 5 steps) to 37 s (64 atoms, 5 steps) on 16 vCPUs (AMD EPYC), summing to 92 s.", "r²SCAN single point, 7 runs: from 17 s (48 atoms, 6 k-points, cell with vacuum) to 6.2 min (96 atoms, 64 k-points, cell with vacuum) on 16 vCPUs (AMD EPYC), summing to 12 min.", "r²SCAN single point, 5 runs: from 12 s (16 atoms, 42 k-points) to 39 s (48 atoms, 4 k-points, cell with vacuum) on 4 vCPUs (AMD EPYC), summing to 1.8 min.", "r²SCAN single point with band energies (80 atoms, 6 k-points, bands at 14 k-points, cell with vacuum): 45 s on 16 vCPUs (AMD EPYC).", "r²SCAN single point with band energies, 2 runs (16 atoms, bands at 1 k-point): 5 s (16 k-points) and 6 s (3×3×3 k-mesh) on 4 vCPUs (AMD EPYC).", "HSE06 single point with band energies (16 atoms, 16 k-points, bands at 1 k-point): 8 s on 16 vCPUs (AMD EPYC).", "HSE06 single point (48 atoms, 4 k-points, cell with vacuum): 69 s on 16 vCPUs (AMD EPYC).", "Together these used 15 vCPU-hours.", "These runs were for 4 cuts of its faces together."]}}